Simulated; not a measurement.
{"title": "On ZnF₂(110), AlCl₂(CH₃) hands one Cl to one Zn atom, and leaves with one of the surface's halogen atoms", "sort": "barrier of a ligand exchange", "process": "A model of a step in thermal atomic layer etching. Materials and reagents are varied systematically, so this pair needn't be a known or workable etch.", "equation": "F* + AlCl₂(CH₃) → Cl* + AlFCl(CH₃)", "notation": "A star marks what is bound to the surface. Each gas is the one written molecule, though some would condense or form dimers, as those of Al and Ga do strongly.", "surface": "ZnF₂(110). The reacting atom is one of the top Zn atoms, chosen for its low coordination. It starts with 5 F as neighbours, of which no F is terminal. Only paths that hand the ligand to that atom were searched.", "series": [{"series": "On fluorides and fluorinated surfaces, AlCl₂(CH₃) hands one Cl to a metal atom, and leaves with one of the surface's halogen atoms", "what_changes": "the surface", "here": "ZnF₂(110)"}, {"series": "On the (110) face of a rutile difluoride, AlCl₂(CH₃) hands one Cl to a metal atom, and leaves with one of the surface's halogen atoms", "what_changes": "the compound", "here": "ZnF₂"}, {"series": "On ZnF₂(110), a reagent hands one Cl to one Zn atom, and leaves with one of the surface's halogen atoms", "what_changes": "the reagent", "here": "AlCl₂(CH₃)"}, {"series": "On ZnF₂(110), a compound of Al hands one Cl to one Zn atom, and leaves with one of the surface's halogen atoms", "what_changes": "the ligands that stay", "here": "AlCl₂(CH₃)"}], "method": {"slab": "The slab was cut from the crystal, at r²SCAN+rVV10's lattice, as a stoichiometric and nonpolar one whose ending the learned potential PET-MAD chose. Both its sides were relaxed in r²SCAN+rVV10 before its lowest atoms were held. For this record DFT relaxed all but the 40 held atoms of the slab's 144 (Zn₄₈F₉₆), in a periodic cell of 13.24 by 14.13 Å at 62° (1.65 nm²) that is 25 Å high.", "dft": "Plane-wave PAW DFT, with a cutoff of 570 eV (around which the plane waves fade out), the Γ point alone, Gaussian smearing of 0.02 eV and a dipole correction. Each gas is one molecule in a box, at the same cutoff. Structures were converged on r²SCAN+rVV10's own forces, to 0.03 eV/Å unless a doubt says otherwise, by our optimiser, in which a learned potential only chooses the next point. Each energy is then a single point with a search for lower electronic states, magnetic ones included. The values in HSE06-D3(BJ), rev-vdW-DF2, RPBE and ωB97M-V are such single points on r²SCAN+rVV10's structures, and not those methods' own minima or saddles. RPBE has no dispersion term, so can put a state that dispersion binds, as it does a large adsorbed molecule, far too high.", "search": "Paths were searched with the potential PET-MAD (PET-MAD-S 1.6, learned from r²SCAN without spin), with D3(BJ) added. From 32 choices of reacting atoms it relaxed 198 poses with the bonds half made, tried to climb from 38 of them to saddles, and drove the bonds from 20 other starts, and found 24 paths, repeats included. The choices were of these sorts: Al goes to a bridging F that isn't bonded to that Zn atom; Al goes to a bridging F of the same Zn atom. 5 of the lowest paths were then tried in DFT. The record gives one that runs downhill from the gas if there is one, and otherwise the lowest, preferring those without side reactions. A lower path, or another reaction altogether, may exist. Any barrier between the gas and the path's start wasn't searched for in DFT. Where a path's products lie above its saddle, it was ranked mostly by their energy in the potential. The potential also searched for deeper bound states, from about 30 starts in which the ligand had already passed.", "zero_point_terms": "They are harmonic, from the vibrations of 16 atoms at and around the reacting bonds, with all the others held.", "warnings": "The optimiser's points go through the program's interface for dynamics, which can warn of a trajectory's energy whenever the search jumps to an unrelated structure. A real change of electronic state at a given structure shows against its single point, and is then listed as a doubt."}, "known_errors": ["This sort missed our check against the temperatures at which chlorosilanes begin to exchange Cl for F on fluoride powders, which tests only an order. Over 14 cases, the path's highest point over the free reagent in r²SCAN+rVV10 put 16 of 22 like pairs (73%) in the measured order, where the mark was 75% and chance gives 50%. No other reagent or sort of surface was tested. Si(CH₃)₄, which doesn't react, lay above SiCl₄ on 5 of the 5 fluorides that have both values, where the mark was 5 of 6. No single step's measured barrier was found.", "A search with twice the effort and another seed led DFT to a highest saddle or a product over 0.1 eV lower in 8 of 28 repeated cases (by up to 1.19 eV), and to another sort of outcome in 3. On bare oxides alone, it found a lower one in 4 of 7. A finer k-mesh changed 14 cases' energies by 0.003 eV on average (0.4% of their mean size), and by at most 0.01.", "Molecules and crystals passed our check of the changes between like cases, against measured or tabulated enthalpies, which include the vibrations that these energies lack. r²SCAN+rVV10's mean errors, with their shares of the enthalpies' mean size, were 0.17 eV (5%) for 19 sublimations of halides, 0.10 eV (9%) for 13 gaseous dimers and adducts, 0.31 eV (33%) for 9 gas reactions that each exchange two to four F for Cl (half of it from InF₃ alone) and 0.33 eV (35%) for 4 reactions that form gaseous acetylacetonates. In the first two groups its values mostly lie above the enthalpies. On r²SCAN+rVV10's structures the four shares were 4, 8, 50 and 52% in HSE06-D3(BJ); 11, 10, 39 and 46% in rev-vdW-DF2; 43, 42, 41 and 53% in RPBE; 4, 5, 35 and 24% in ωB97M-V.", "Energies are electronic ones, extrapolated to no smearing, with no zero-point, thermal or entropy terms and no spin–orbit coupling. They hold for this slab and coverage, and the slab's size wasn't varied for this case."], "reacting_bonds": {"site_and_mechanism": "Al goes to a bridging F that isn't bonded to that Zn atom", "bonds_to_form": ["Cl147–Zn43", "Al145–F130"], "bonds_to_break": ["Al145–Cl147"]}, "outcome": "No saddle was found on this path. The atoms were dragged into the product's bonding, and fell out of it when they were let go. So as far as it was followed, this path needs only the rise to the products apart. The rest of the way to the gas wasn't calculated. Off this path, a larger rise is the leaving molecule's desorption (with any later settling of the surface), after the exchange, from the most strongly bound state that a separate search found.", "values": [{"quantity": "rise with no saddle", "definition": "The energy of the products apart less that of the adsorbed complex. r²SCAN+rVV10 found no saddle on the way. The other methods didn't test for one.", "eV": {"HSE06-D3(BJ)": 2.12, "rev-vdW-DF2": 1.77, "RPBE": 0.69, "ωB97M-V": 2.16}, "zero_point_term_to_add_eV": {"r²SCAN+rVV10": -0.05}}, {"quantity": "adsorption energy", "definition": "The energy of the adsorbed complex less that of the reactants apart. It's negative where the gas binds. That state is a chemically bound adduct, with Al145–F130 formed. Only places near the reacting sites were searched.", "eV": {"r²SCAN+rVV10": -2.77, "HSE06-D3(BJ)": -2.59, "rev-vdW-DF2": -2.32, "RPBE": -1.0, "ωB97M-V": -2.69}, "agreement": "The slab's 4 methods with dispersion agree on the sign, and span 0.45 eV, or 16% of r²SCAN+rVV10's value. RPBE, without dispersion, has the same sign as r²SCAN+rVV10.", "zero_point_term_to_add_eV": {"r²SCAN+rVV10": 0.04}}, {"quantity": "reaction energy", "definition": "The energy of the products apart less that of the reactants apart. It's negative where the step releases energy. The surface after was relaxed from this path's end, and may not be in its lowest form.", "eV": {"r²SCAN+rVV10": -0.49, "HSE06-D3(BJ)": -0.46, "rev-vdW-DF2": -0.55, "RPBE": -0.31, "ωB97M-V": -0.53}, "agreement": "The slab's 4 methods with dispersion agree on the sign, and span 0.09 eV, or 18% of r²SCAN+rVV10's value. RPBE, without dispersion, has the same sign as r²SCAN+rVV10.", "zero_point_term_to_add_eV": {"r²SCAN+rVV10": 0.0}}, {"quantity": "energy of the deepest bound state that a separate search found", "definition": "From the reactants apart. The potential proposed it, and DFT relaxed it. The way into it wasn't calculated. In it the exchange is done, and the molecule that is to leave is still adsorbed. It has the bonds Zn22–Cl147 2.35, Zn24–Cl147 2.26, Zn44–F130 1.97, Zn46–Cl146 2.27, F130–Al145 1.78, F131–Al145 1.90, F132–Al145 1.88, Al145–Cl146 2.37 and Al145–C148 1.93 Å.", "eV": {"r²SCAN+rVV10": -3.39, "HSE06-D3(BJ)": -3.16, "rev-vdW-DF2": -2.88, "RPBE": -1.5, "ωB97M-V": -3.29}, "agreement": "The slab's 4 methods with dispersion agree on the sign, and span 0.51 eV, or 15% of r²SCAN+rVV10's value. RPBE, without dispersion, has the same sign as r²SCAN+rVV10."}, {"quantity": "rise from that state", "definition": "The energy of the leaving gas and the surface after the step, less that state's. It is the leaving molecule's desorption (with any later settling of the surface), after the exchange, from the most strongly bound state that a separate search found. It matters only if the molecule reaches that state. The other values count from the path's own states.", "eV": {"r²SCAN+rVV10": 2.89, "HSE06-D3(BJ)": 2.69, "rev-vdW-DF2": 2.33, "RPBE": 1.19, "ωB97M-V": 2.76}, "agreement": "The slab's 4 methods with dispersion span 0.56 eV, or 19% of r²SCAN+rVV10's value."}], "notes": ["DFT also converged a saddle of a proposed path, at -2.44 eV from the reactants apart, which isn't on the path that is given."], "states": {"about": "All of these are r²SCAN+rVV10's, unless a key names another method. An atom's number is its place in the cell, and a bonded neighbour is any atom within about 1.3 times the sum of the covalent radii, which at a saddle can be a mere contact. Energies count from the surface before the step, with any arriving gas far away. Stiff vibrations are the harmonic ones above 1300 cm⁻¹, of the atoms around the reacting bonds alone. A slab's gap and edges are those of the whole thin slab at its k-points, surface states and underside included, so they aren't the material's own. Where a molecule has no bound empty level, its LUMO is a state of its box. The dipole is the whole cell's, and is positive where its positive end is on top.", "in_order": [{"state": "the surface before the step", "is": "a minimum", "bonded_neighbours_Å": {"Zn43": "F87 1.96, F100 2.00, F97 2.00, F120 2.00, F123 2.00", "F130": "Zn24 1.93, Zn22 1.93"}, "bader_charges_e": {"Zn43": 1.52, "F130": -0.75}, "gap_eV": {"r²SCAN+rVV10": 3.8, "HSE06-D3(BJ)": 5.56}, "band_edges_from_the_vacuum_eV": {"r²SCAN+rVV10": {"highest_filled": -8.33, "lowest_empty": -4.53}, "HSE06-D3(BJ)": {"highest_filled": -9.63, "lowest_empty": -4.06}}, "dipole_e_Å": -0.01}, {"state": "the arriving gas", "is": "a molecule of AlCH₃Cl₂", "lengths_Å": {"Al145–Cl147": 2.09}, "stiff_vibrations_per_cm": [1441, 1443, 3030, 3098, 3125], "bonded_neighbours_Å": {"Al145": "C148 1.92, Cl147 2.09, Cl146 2.09", "Cl147": "Al145 2.09"}, "bader_charges_e": {"Al145": 2.39, "Cl147": -0.83}, "homo_lumo_gap_eV": {"r²SCAN+rVV10": 6.51, "HSE06-D3(BJ)": 7.2}}, {"state": "the adsorbed complex", "is": "a minimum off the path, the lowest that was found with the gas whole, which may lie at another site", "energy_eV": -2.77, "lengths_Å": {"Al145–Cl147": 2.35, "Al145–F130": 1.87, "Al145–F129": 1.87}, "stiff_vibrations_per_cm": [1448, 1451, 3020, 3093, 3104], "bonded_neighbours_Å": {"F129": "Al145 1.87, Zn22 2.08, Zn20 2.25", "F130": "Al145 1.87, Zn22 2.08, Zn24 2.26", "Al145": "F130 1.87, F129 1.87, C148 1.93, Cl147 2.35, Cl146 2.35", "Cl147": "Zn42 2.29, Al145 2.35"}, "bader_charges_e": {"F129": -0.85, "F130": -0.85, "Al145": 2.5, "Cl147": -0.71, "sum over the atoms from the gas": 0.33}, "gap_eV": {"r²SCAN+rVV10": 2.84, "HSE06-D3(BJ)": 3.95}, "dipole_e_Å": -0.17, "other_bonds_since_the_reactants": "Zn42–Cl147, Zn43–Cl146 and F129–Al145 formed"}, {"state": "the path's start", "is": "a minimum", "energy_eV": -2.19, "lengths_Å": {"Cl147–Zn43": 2.33, "Al145–F130": 1.79, "Al145–Cl147": 2.26}}, {"state": "the path's end", "is": "no minimum, but the point to which the atoms were dragged", "energy_eV": -0.67, "lengths_Å": {"Cl147–Zn43": 2.52, "Al145–F130": 1.65, "Al145–Cl147": 3.86}, "other_bonds_since_the_reactants": "Zn22–Cl147 and Zn24–Cl147 formed, and Zn22–F130 and Zn24–F130 parted"}, {"state": "the surface after the step", "is": "a minimum", "lengths_Å": {"Cl147–Zn43": 2.53}, "bonded_neighbours_Å": {"Zn43": "F87 2.03, F100 2.07, F97 2.07, F120 2.07, F123 2.07, Cl147 2.53", "Cl147": "Zn24 2.44, Zn22 2.44, Zn43 2.53"}, "bader_charges_e": {"Zn43": 1.48, "Cl147": -0.6}, "gap_eV": {"r²SCAN+rVV10": 3.79, "HSE06-D3(BJ)": 5.44}, "band_edges_from_the_vacuum_eV": {"r²SCAN+rVV10": {"highest_filled": -8.26, "lowest_empty": -4.47}, "HSE06-D3(BJ)": {"highest_filled": -9.43, "lowest_empty": -3.99}}, "dipole_e_Å": 0.06, "other_bonds_since_the_reactants": "Zn22–Cl147 and Zn24–Cl147 formed"}, {"state": "the leaving gas", "is": "a molecule of AlCH₃ClF", "lengths_Å": {"Al145–F130": 1.64}, "stiff_vibrations_per_cm": [1443, 1445, 3030, 3100, 3125], "bonded_neighbours_Å": {"F130": "Al145 1.64", "Al145": "F130 1.64, C148 1.92, Cl146 2.09"}, "bader_charges_e": {"F130": -0.89, "Al145": 2.44}, "homo_lumo_gap_eV": {"r²SCAN+rVV10": 6.88, "HSE06-D3(BJ)": 7.4}}]}, "structures": {"about": "Positions in Å of the reacting groups and the atoms that hold them, with the vacuum along +z. The minima and saddles are r²SCAN+rVV10's. The slab is periodic in its plane, so two bonded atoms may be printed a cell apart.", "the path's start": "Zn22 13.29 4.61 13.87; Zn24 13.29 7.88 13.84; Zn43 9.98 6.24 14.01; F87 9.87 6.24 11.96; F97 11.27 4.63 13.77; F100 11.27 7.86 13.79; F120 8.74 4.61 13.97; F123 8.74 7.86 13.98; F130 13.09 6.28 15.28; Al145 12.36 6.36 16.91; Cl146 12.90 4.56 17.86; Cl147 10.18 6.21 16.33; C148 12.68 8.03 17.82; H149 13.75 8.19 18.00; H150 12.32 8.90 17.28; H151 12.20 8.00 18.80", "the surface after the step": "Zn22 13.25 4.61 13.90; Zn24 13.25 7.87 13.90; Zn43 10.29 6.24 13.89; F87 9.84 6.24 11.91; F97 11.27 4.48 13.41; F100 11.27 8.00 13.41; F120 8.91 4.74 14.20; F123 8.91 7.75 14.20; Cl147 12.29 6.24 15.44", "the deeper bound state": "Zn22 13.27 4.65 14.02; Zn24 13.26 7.79 14.01; Zn43 9.98 6.23 13.79; Zn44 10.01 9.36 13.93; Zn46 9.96 12.49 13.98; F87 9.79 6.22 11.84; F97 11.20 4.65 13.83; F100 11.27 7.76 13.69; F120 8.76 4.66 14.15; F123 8.78 7.75 14.11; F130 10.73 9.67 15.74; F131 13.12 9.63 15.09; F132 13.01 12.10 15.16; Al145 12.03 10.82 16.11; Cl146 10.35 12.48 16.22; Cl147 13.14 6.29 15.70; C148 12.70 10.68 17.91; H149 13.31 9.78 18.06; H150 13.32 11.54 18.19; H151 11.88 10.63 18.63"}, "run_times": ["search for a molecule's low forms with the learned potential OrbMol-v2, 2 runs (7 atoms): 12 to 16 s each on 8 vCPUs (AMD EPYC).", "search for the step's paths with the learned potential PET-MAD and D3(BJ) (151 atoms): 8,179 s on 16 vCPUs (AMD EPYC).", "r²SCAN+rVV10 relaxation, with the learned potential PET-MAD choosing the steps, 13 runs (144 to 151 atoms): 40 to 217 s each on 16 vCPUs (AMD EPYC, Intel Xeon).", "r²SCAN+rVV10 single point, with a search for lower electronic states, 15 runs (144 to 151 atoms): 64 to 202 s each on 16 vCPUs (AMD EPYC, AMD EPYC 9755, Intel Xeon, Intel Xeon 6975P-C).", "r²SCAN+rVV10 relaxation of a molecule in the DFT code, with the learned potential PET-MAD choosing the steps, 3 runs (7 atoms): 19 to 41 s each on 8 vCPUs (AMD EPYC, Intel Xeon).", "r²SCAN+rVV10 single point of a molecule in the DFT code, with a search for lower electronic states, 5 runs (7 atoms): 25 to 82 s each on 8 vCPUs (AMD EPYC, Intel Xeon).", "r²SCAN+rVV10 search for saddles and their ends in the DFT code, with the learned potential PET-MAD choosing the steps (151 atoms): 1,620 s on 16 vCPUs (AMD EPYC).", "rev-vdW-DF2 single point of a molecule in the DFT code, with a search for lower electronic states, 4 runs (7 atoms): 22 to 67 s each on 8 vCPUs (AMD EPYC).", "RPBE single point of a molecule in the DFT code, with a search for lower electronic states, 4 runs (7 atoms): 15 to 33 s each on 8 vCPUs (AMD EPYC).", "HSE06-D3(BJ) single point of a molecule in the DFT code, with a search for lower electronic states, 4 runs (7 atoms): 30 to 79 s each on 8 vCPUs (AMD EPYC).", "ωB97M-V single point of a molecule in the DFT code, with a search for lower electronic states, 2 runs (7 atoms): 51 to 94 s each on 8 vCPUs (AMD EPYC).", "rev-vdW-DF2 single point, with a search for lower electronic states, 4 runs (144 to 151 atoms): 43 to 110 s each on 16 vCPUs (AMD EPYC, Intel Xeon 6975P-C).", "RPBE single point, with a search for lower electronic states, 4 runs (144 to 151 atoms): 31 to 157 s each on 16 vCPUs (AMD EPYC, Intel Xeon).", "HSE06-D3(BJ) single point, with a search for lower electronic states, 3 runs (144 atoms): 15 to 18 s each on one H200.", "ωB97M-V single point, with a search for lower electronic states, 3 runs (144 to 151 atoms): 37 to 58 s each on one H100.", "rev-vdW-DF2 single points on 2 structures in the DFT code, with a search for lower electronic states (151 atoms): 260 s on 16 vCPUs (AMD EPYC 9755).", "RPBE single points on 2 structures in the DFT code, with a search for lower electronic states (151 atoms): 143 s on 16 vCPUs (Intel Xeon 6975P-C).", "HSE06-D3(BJ) single points on 2 structures in the DFT code, with a search for lower electronic states (151 atoms): 1,503 s on 16 vCPUs (Intel Xeon Platinum 8488C).", "ωB97M-V single points on 2 structures in the DFT code, with a search for lower electronic states (151 atoms): 85 s on one H100.", "r²SCAN+rVV10 force constants by finite differences in the DFT code, 3 runs (144 to 151 atoms): 715 to 1,931 s each on 16 vCPUs (Intel Xeon, Intel Xeon 6975P-C).", "r²SCAN+rVV10 force constants by finite differences in the DFT code, 2 runs (7 atoms): 154 to 228 s each on 8 vCPUs (AMD EPYC).", "search for bound states with the learned potential PET-MAD and D3(BJ) (151 atoms): 278 s on 16 vCPUs (Intel Xeon).", "HSE06-D3(BJ) single point, with a search for lower electronic states (151 atoms): 19 s on one H100.", "ωB97M-V single point, with a search for lower electronic states (144 atoms): 44 s on one H200.", "search for low forms with the learned potential PET-MAD and D3(BJ) (144 atoms): 1,253 s on 16 vCPUs (Intel Xeon).", "r²SCAN+rVV10 relaxation of a molecule in the DFT code, with the learned potential OrbMol-v2 choosing the steps, 2 runs (7 atoms): 20 to 31 s each on 16 vCPUs (AMD EPYC).", "a run of the DFT code that needed more memory, 2 runs (7 atoms): 47 to 75 s each on 8 vCPUs (AMD EPYC).", "ωB97M-V single point of a molecule in the DFT code, with a search for lower electronic states, 2 runs (7 atoms): 16 to 18 s each on one H200."]}